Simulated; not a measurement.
{"formula": "Sc2Ru3Sn", "space_group": "Cmmm", "property": "Bader charges", "method": {"name": "r²SCAN, with Bader's analysis of the density", "program": "our DFT code", "known_error": "In our tests on over 100 crystals, our DFT code's and VASP's mean charges of an element differed by 0.01 e in the median, and by about 0.3 e at most, in perchlorates, where our DFT code's match a calculation with all the electrons."}, "notes": ["Sites are numbered by element in the order of the structure's list, and are given only where an element's atoms differ by 0.05 e or more.", "A Bader charge is not an oxidation state: in a salt it's usually smaller, and in an alloy it also counts how the atoms share the space.", "Our own script averages the atoms' charges, and gives any maximum of the density on a bond between two like atoms of a non-metal or metalloid to those atoms.", "Electrons between the atoms, as in an electride, count as an atom's unless the density has a maximum there.", "The values leave out spin–orbit coupling."], "structure": {"cell": {"a": 4.457, "b": 13.52, "c": 3.238}, "sites": [["Sc", "4i", 0, 0.3346, 0], ["Ru", "2c", 0.5, 0, 0.5], ["Ru", "4j", 0, 0.1655, 0.5], ["Sn", "2a", 0, 0, 0]], "relaxed_in": "r²SCAN", "starting_structure": "a calculated one from the Alexandria database"}, "values": {"mean_charges_e": {"Sc": 1.52, "Ru": -1.13, "Sn": 0.35}, "charges_of_unlike_sites_e": {"Ru1": -0.95, "Ru2": -1.22}, "mean_basin_volumes_Å3": {"Sc": 9.8, "Ru": 20.5, "Sn": 16.6}}, "ground_state": {"method": "r²SCAN", "program": "our DFT code", "energy_above_hull_meV_per_atom": 21, "magnetic_order": "none"}, "notes_on_the_results": {"notes": ["The remaining notes are on the crystal's structure and ground state.", "The crystal lies 21 meV per atom above another structure of this formula, one built by analogy with a form of PaSc₂Ru₃, in space group P-3m1."]}, "run_times": {"this_property": ["Our DFT code, r²SCAN single point with Bader charges (6 atoms, 936 k-points): 25 s on 4 vCPUs (Intel Xeon)."]}}